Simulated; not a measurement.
{"formula": "CaY4Zn5", "space_group": "P4/mmm", "property": "Bader charges", "method": {"name": "r²SCAN, with Bader's analysis of the density", "program": "our DFT code", "known_error": "In our tests on over 100 crystals, our DFT code's and VASP's mean charges of an element differed by 0.01 e in the median, and by about 0.3 e at most, in perchlorates, where our DFT code's match a calculation with all the electrons."}, "notes": ["Sites are numbered by element in the order of the structure's list, and are given only where an element's atoms differ by 0.05 e or more.", "A Bader charge is not an oxidation state: in a salt it's usually smaller, and in an alloy it also counts how the atoms share the space.", "Our own script averages the atoms' charges, and gives any maximum of the density on a bond between two like atoms of a non-metal or metalloid to those atoms.", "Electrons between the atoms, as in an electride, count as an atom's unless the density has a maximum there."], "structure": {"cell": {"a": 3.579, "c": 17.929}, "sites": [["Ca", "1a", 0, 0, 0], ["Y", "2g", 0, 0, 0.2031], ["Y", "2g", 0, 0, 0.401], ["Zn", "1d", 0.5, 0.5, 0.5], ["Zn", "2h", 0.5, 0.5, 0.109], ["Zn", "2h", 0.5, 0.5, 0.3017]], "relaxed_in": "r²SCAN", "starting_structure": "a calculated one, made by putting other elements into a structure from the Materials Project or the Crystallography Open Database and relaxing it with the learned potential PET-OMat"}, "values": {"mean_charges_e": {"Ca": 1.3, "Y": 1.48, "Zn": -1.45}, "charges_of_unlike_sites_e": {"Zn1": -1.48, "Zn2": -1.42, "Zn3": -1.45}, "mean_basin_volumes_Å3": {"Ca": 15.4, "Y": 17.6, "Zn": 28.8}}, "ground_state": {"method": "r²SCAN", "program": "our DFT code", "energy_above_hull_meV_per_atom": 7, "magnetic_order": "none"}, "run_times": {"this_property": ["Our DFT code, r²SCAN single point with Bader charges (10 atoms, 392 k-points): 28 s on 4 vCPUs (AMD EPYC)."]}}